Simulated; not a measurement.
{"formula": "InF3", "space_group": "R-3c", "property": "Bader charges", "method": {"name": "r²SCAN, with Bader's analysis of the density", "program": "our DFT code", "known_error": "In our tests on over 100 crystals, our DFT code's and VASP's mean charges of an element differed by 0.01 e in the median, and by about 0.3 e at most, in perchlorates, where our DFT code's match a calculation with all the electrons."}, "notes": ["A Bader charge is not an oxidation state: in a salt it's usually smaller, and in an alloy it also counts how the atoms share the space.", "Our own script averages the atoms' charges, and gives any maximum of the density on a bond between two like atoms of a non-metal or metalloid to those atoms.", "The remaining notes are on the crystal's structure and ground state.", "The gap of a halide in r²SCAN is typically 25 to 35% too narrow, by our tests."], "values": {"mean_charges_e": {"In": 2.25, "F": -0.75}, "mean_basin_volumes_Å3": {"In": 11.1, "F": 15.9}}, "structure": {"cell": {"a": 5.296, "c": 14.602}, "sites": [["In", "6b", 0, 0, 0], ["F", "18e", 0.3671, 0, 0.25]], "relaxed_in": "r²SCAN", "starting_structure": "a measured one from the Crystallography Open Database"}, "ground_state": {"method": "r²SCAN", "program": "our DFT code", "energy_above_hull_meV_per_atom": 0, "magnetic_order": "none"}, "run_times": {"this_property": ["Our DFT code, r²SCAN single point with Bader charges (8 atoms, 7×7×7 k-mesh): 3 s on 4 vCPUs (AMD EPYC)."]}}